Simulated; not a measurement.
{"formula": "Ba8In6O17", "space_group": "C2/m", "property": "relaxed structure and formation energy", "method": {"name": "r²SCAN", "program": "dft", "known_error": "On oxides and halides in our tests, it missed measured formation enthalpies by 0.07 eV per atom and volumes by 1% on average. Its competing phases and elements may have used one too. Put on one zero, their energies agreed within 0.13 meV per atom in nine of ten, but about one magnetic run in fifty ended in another state."}, "notes": ["The hull is built from a list of measured and predicted phases of these elements, in the same method. Most of those were relaxed by a learned potential and then loosely by DFT, which in a few left the potential's cell as it was.", "A label such as Ba1 counts that element's sites, in the structure's order.", "The formation energy is relative to bcc Ba, tetragonal In and O₂ molecules.", "Our list of phases has no other structure of this formula, so none was compared.", "The relaxed crystal is itself among the listed phases, one from the Materials Project.", "The gap of an oxide of Zn, Cd, In or tetravalent Sn in r²SCAN is often half the real one."], "values": {"formation_energy_eV_per_atom": -2.306, "energy_above_hull_meV_per_atom": 80, "cohesive_energy_eV_per_atom": 4.85, "band_gap_eV": 0.94, "gap_is_direct": true, "least_direct_gap_eV": 0.94, "density_g_per_cm3": 6.22, "volume_Å3_per_atom": 17.73, "magnetic_order": "none", "dimensions_of_bonding": 3, "is_polar": false, "nearest_neighbours_Å": {"In–O": 2.04, "Ba–O": 2.61}, "neighbours": {"Ba1": "8 O (6 at 2.61 to 3.04 and 2 at 3.50 to 3.52 Å)", "Ba2": "10 O (7 at 2.66 to 3.00 and 3 at 3.38 to 3.49 Å)", "In1 and In2": "5 O at 2.04 to 2.19 Å", "O1, O2, O3, O4 and O5": "2 In at 2.04 to 2.19 Å (170 to 180° apart) and 4 Ba at 2.90 to 3.04 Å", "O6 and O8": "2 In at 2.04 to 2.15 Å (149 to 154° apart) and 4 Ba (2 at 2.65 to 2.68 and 2 at 3.38 to 3.49 Å)", "O7": "1 In at 2.10 Å and 5 Ba (3 at 2.61 to 2.65 and 2 at 3.50 to 3.52 Å)"}, "shortest_distances_of_other_pairs_Å": {"Ba–In": 3.55, "Ba–Ba": 3.88, "In–In": 3.93}, "lowest_mixture_of_other_formulas": [{"formula": "Ba3In2O6", "space_group": "I4/mmm", "share_of_atoms": 0.887, "formation_energy_eV_per_atom": -2.413, "structure_is_from": "the Materials Project"}, {"formula": "BaIn2O4", "space_group": "P2_1/m", "share_of_atoms": 0.113, "formation_energy_eV_per_atom": -2.17, "structure_is_from": "OQMD"}], "energy_above_that_mixture_meV_per_atom": 80}, "structure": {"cell": {"a": 6.122, "b": 29.406, "c": 6.107, "beta": 90.07}, "sites": [["Ba", "8j", 0.2429, 0.2055, 0.7654], ["Ba", "8j", 0.2431, 0.4316, 0.2573], ["In", "4i", 0.2368, 0, 0.2361], ["In", "8j", 0.229, 0.3598, 0.726], ["O", "2a", 0, 0, 0], ["O", "2b", 0, 0.5, 0], ["O", "2c", 0, 0, 0.5], ["O", "4g", 0, 0.3629, 0], ["O", "4h", 0, 0.1339, 0.5], ["O", "4h", 0, 0.3415, 0.5], ["O", "8j", 0.1841, 0.2074, 0.1946], ["O", "8j", 0.189, 0.432, 0.6927]], "relaxed_in": "r²SCAN", "before_relaxation": {"source": "a calculated one from the Materials Project", "space_group": "P-1", "cell": {"a": 6.2, "b": 6.237, "c": 15.151, "alpha": 101.85, "beta": 90.02, "gamma": 90.04}, "sites": [["Ba", "2i", 0.2318, 0.4466, 0.4111], ["Ba", "2i", 0.2333, 0.0358, 0.5895], ["Ba", "2i", 0.2572, 0.3281, 0.1372], ["Ba", "2i", 0.2578, 0.1915, 0.8636], ["In", "2i", 0.234, 0.7653, 0.9999], ["In", "2i", 0.2752, 0.8692, 0.2814], ["In", "2i", 0.2777, 0.5863, 0.7187], ["O", "1a", 0, 0, 0], ["O", "1c", 0, 0.5, 0], ["O", "1d", 0.5, 0, 0], ["O", "2i", 0.0047, 0.3543, 0.7215], ["O", "2i", 0.196, 0.6121, 0.5851], ["O", "2i", 0.1971, 0.0272, 0.4155], ["O", "2i", 0.3051, 0.6178, 0.8633], ["O", "2i", 0.3069, 0.7519, 0.136], ["O", "2i", 0.4973, 0.659, 0.3201], ["O", "2i", 0.4985, 0.1327, 0.2652]]}}, "notes_on_the_results": {"notes": ["DFT reaches this structure both by itself and after a learned potential has taken the relaxation's first steps. No distortion of lower symmetry was looked for, except any that an order of spins or orbitals brings, so the crystal may be unstable against one.", "The crystal's relaxation began in space group P-1 with 31 atoms in the primitive cell, and ended within 0.03 Å of the higher symmetry of space group C2/m.", "Through its 8 O, Ba1 shares faces with 4 Ba and 2 In, edges with 5 Ba and 2 In, and corners with 7 Ba and 1 In. Through its 10 O, Ba2 shares faces with 6 Ba and 4 In, edges with 4 In, and corners with 10 Ba. Through its 5 O, In1 shares faces with 4 Ba, edges with 4 Ba, and corners with 5 In (In–O–In 154 to 180°). Through its 5 O, In2 shares faces with 4 Ba, edges with 4 Ba, and corners with 1 Ba and 4 In (In–O–In 149 to 175°).", "No moments survive from a start with parallel spins.", "The band gap is direct, at Γ."]}, "run_times": {"relaxation_and_ground_state": ["The learned potential PET-MAD, first guess at the structure, which DFT may not use (31 atoms): 14 s on 4 vCPUs (Intel Xeon).", "r²SCAN single point, 2 runs (31 atoms, 24 k-points, spin-polarised): 18 s each on 16 vCPUs (AMD EPYC).", "r²SCAN relaxation, 4 runs (31 atoms): from 13 s (24 k-points, 2 steps) to 42 s (40 k-points, 9 steps) on 16 vCPUs (AMD EPYC), summing to 96 s.", "r²SCAN single point with band energies, 2 runs (31 atoms, 50 k-points): 17 s (bands at 7 k-points) and 51 s (bands at 154 k-points) on 16 vCPUs (AMD EPYC).", "Together these used 54 vCPU-minutes."]}}